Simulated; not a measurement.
{"molecule": "Mo(NtBu)2Br", "what": "The cross section and rate for the ionisation of bromobis(tert-butylimido)molybdenum by electrons, with its polarisability, in the gas", "formula": "C8H18BrMoN2", "ligands": {"NtBu": "tert-butylimido"}, "about": "Each species is calculated as one molecule in vacuum, in its lowest form found. Molecules are chosen to fill series, and some have never been made.", "series": ["The ions of Mo(NtBu)2X, in the gas", "The ions of Mo(NtBu)ₙBr, in the gas", "The ions of Mo(NtBu)2Brₙ, in the gas"], "method": {"structure": "The lowest form found of the neutral, a doublet, from starts that the learned potential OrbMol-v2 proposed. It was relaxed in ωB97X-D3(BJ), in PySCF.", "cross_section": "The binary-encounter-Bethe (BEB) model of Kim and Rudd (Phys. Rev. A 50, 3954), a formula with no fitted constant, on the binding and kinetic energies of Hartree–Fock orbitals from PySCF 2.15.1. Those are in def2-TZVP. The level with the largest share (55%) of the orbital that ωB97X-D3(BJ)'s ion lacks is moved to ωB97M-V's vertical ionisation energy, as is any that lies above that, and the others keep Hartree–Fock's energies, which are often too deep. The rates depend strongly on those levels, so they're rougher than the peak. It's the total over all the ions that a collision gives, but leaves out excitation followed by autoionisation. Orbitals of like energies are listed together. Atoms beyond Ne have that basis uncontracted, and SBKJC core potentials, after Huo and Kim (Chem. Phys. Lett. 319, 576). Ionisation from those cores is left out.", "on_G₀W₀'s_levels": "The same sum, on ωB97X-D3(BJ)'s orbitals in that basis, with their binding energies from PySCF's G₀W₀ (density-fitted, by analytic continuation), and with no level moved. Each estimates a band of the photoelectron spectrum, without spin–orbit coupling, though beyond about 20 eV a real band often breaks up into satellites. Levels that DFT puts deeper than 40 eV only keep DFT's energies, and are marked so. A level's make-up is Löwdin's, in the free atoms' orbitals. Each spin has levels of its own, which only roughly stand for the ion's multiplets.", "dipole_and_polarisability": "ωB97M-V without its VV10 term, in PySCF, with all electrons in x2c-TZVPPall and diffuse functions. The polarisability is the electronic part alone, from the dipole in small static fields."}, "checks_against_measurements": ["On 1 measured peak cross section of a transition metal's compound, BEB on Hartree–Fock's levels is off by 0.30 Å² (2.0%), but that is too few to judge. BEB on G₀W₀'s levels is off by 9.7%.", "The rates, and the cross sections away from the peak, aren't checked.", "On 23 measured first photoelectron bands of transition metals' compounds (mostly closed shells), G₀W₀ is off by a mean of 0.25 eV (2.6%) and at most 0.7 eV, which passes the limit of 5% that was set beforehand. Their deeper levels aren't checked.", "On 16 measured polarisabilities (of hydrides, halides, three metallocenes and OsO4), ωB97M-V is off by a mean of 0.31 Å³ (3.6%), which passes the limit of 6% that was set beforehand, as do its trends. It had no case like this one, so this counts as unchecked."], "doubts": ["Some of these results are doubtful; see the notes after them."], "vertical_ionisation_energy_eV": {"ωB97M-V": 7.77, "PBE0-D3(BJ)": 7.65, "r²SCAN-D4": 7.55, "B2GP-PLYP-D3(BJ)": 7.28}, "Hartree–Fock_orbitals_[binding_eV,kinetic_eV,electrons]": [[9.1, 36.0, 1, "moved to the ionisation energy"], [9.2, 39.6, 1, "moved to the ionisation energy"], [10.3, 26.0, 1], [10.3, 30.4, 1], [10.5, 36.1, 1], [10.6, 18.4, 1], [10.7, 26.0, 1], [11.3, 31.8, 1], [11.4, 38.1, 1], [12.0, 42.4, 2], [12.1, 35.5, 1], [12.3, 41.5, 1], [12.4, 31.8, 1], [12.7, 31.6, 1], [13.3, 34.4, 4], [13.8, 34.0, 3], [14.0, 34.2, 1], [14.2, 37.5, 3], [14.3, 28.8, 4], [14.4, 36.4, 1], [15.1, 27.3, 6], [15.4, 28.0, 2], [16.6, 27.5, 4], [17.0, 28.5, 4], [17.4, 32.7, 4], [20.2, 43.3, 3], [20.6, 41.8, 1], [25.7, 34.8, 8], [26.2, 48.3, 1], [26.3, 41.8, 1], [26.7, 14.7, 1], [26.8, 19.3, 1], [27.7, 46.5, 2], [31.4, 40.6, 2], [32.5, 47.2, 2], [48.3, 51.5, 1], [50.4, 49.2, 2], [53.8, 49.4, 3], [81.4, 33.0, 1], [84.6, 32.6, 1], [305.9, 435.9, 16], [423.7, 601.9, 4]], "BEB_cross_section_Å²": {"8 eV": 0.0483, "10 eV": 0.492, "12 eV": 1.46, "15 eV": 4.32, "20 eV": 11.3, "30 eV": 21.7, "50 eV": 30.4, "70 eV": 32.3, "100 eV": 31.5, "200 eV": 25.1, "500 eV": 14.7, "1000 eV": 8.92}, "its_peak": {"eV": 75, "Å²": 32.3}, "BEB_rate_coefficient_for_Maxwellian_electrons_m³_per_s": {"kT = 2 eV": {"value": 9.2e-16, "with_the_methods'_highest_and_lowest_ionisation_energies": [9.2e-16, 1.1e-15]}, "kT = 3 eV": {"value": 6.7e-15, "with_the_methods'_highest_and_lowest_ionisation_energies": [6.7e-15, 7.3e-15]}, "kT = 5 eV": {"value": 4.2e-14, "with_the_methods'_highest_and_lowest_ionisation_energies": [4.2e-14, 4.4e-14]}, "kT = 10 eV": {"value": 2.2e-13, "with_the_methods'_highest_and_lowest_ionisation_energies": [2.2e-13, 2.2e-13]}}, "on_G₀W₀'s_levels": {"G₀W₀_levels_[binding_eV,kinetic_eV,electrons,make-up]": [[8.0, 40.9, 1, "52% Mo 4d"], [8.9, 42.4, 2, "58% N 2p, 20% Br 4p"], [9.6, 38.4, 2, "44% N 2p, 22% Br 4p"], [9.8, 31.4, 2, "53% Br 4p, 29% N 2p"], [10.2, 28.0, 2, "58% Br 4p"], [10.6, 30.7, 2, "46% Br 4p, 26% Mo 4d"], [10.7, 38.6, 2, "30% Mo 4d, 24% N 2p"], [11.7, 28.9, 1, "44% Br 4p, 29% C 2p"], [12.0, 33.8, 3, "55% C 2p, 21% H 1s"], [12.5, 33.8, 6, "51% C 2p, 25% H 1s"], [13.0, 38.1, 4, "43% C 2p, 26% H 1s"], [13.3, 29.4, 4, "57% C 2p, 41% H 1s"], [14.1, 27.9, 8, "56% C 2p, 33% H 1s"], [15.4, 28.3, 8, "64% C 2p, 23% H 1s"], [15.7, 33.6, 4, "49% C 2p"], [17.9, 43.9, 4, "26% C 2p, 21% H 1s"], [22.5, 35.6, 8, "47% C 2s, 32% H 1s"], [23.0, 15.3, 2, "88% Br 4s"], [23.0, 48.0, 4, "32% N 2s, 24% C 2s"], [26.8, 43.6, 4, "45% C 2s, 24% N 2s"], [46.0, 50.4, 2, "98% Mo 4p", "DFT's"], [46.9, 49.7, 4, "95% Mo 4p", "DFT's"], [73.6, 33.1, 2, "95% Mo 4s", "DFT's"], [279.9, 435.5, 16, "99% C 1s", "DFT's"], [392.4, 601.3, 4, "100% N 1s", "DFT's"]], "BEB_cross_section_Å²": {"8 eV": 0.00144, "10 eV": 0.442, "12 eV": 2.03, "15 eV": 6.25, "20 eV": 14.8, "30 eV": 26.6, "50 eV": 35.7, "70 eV": 37.4, "100 eV": 36.1, "200 eV": 28.3, "500 eV": 16.5, "1000 eV": 9.95}, "its_peak": {"eV": 71, "Å²": 37.4}, "BEB_rate_coefficient_for_Maxwellian_electrons_m³_per_s": {"kT = 2 eV": 1.2e-15, "kT = 3 eV": 8.7e-15, "kT = 5 eV": 5.4e-14, "kT = 10 eV": 2.7e-13}, "agreement": "Its first level, at 7.98 eV, is 3% above ωB97M-V's vertical ionisation energy. Its peak is 16% above that on Hartree–Fock's levels, and its rate at kT = 3 eV is 31% above theirs."}, "in_ωB97M-V": {"dipole_moment_D": 3.84, "mean_polarisability_Å³": 27.9}, "atoms_in_ωB97X-D3(BJ)_Å": "Mo 0.000 0.000 0.000; C 1.305 0.794 -3.561; C 1.368 1.643 -2.285; C 0.407 2.836 -2.375; C 2.801 2.126 -2.026; N 0.960 0.815 -1.169; H 0.282 0.427 -3.731; H 1.975 -0.076 -3.477; H 1.617 1.390 -4.433; H 0.417 3.409 -1.435; H 0.704 3.505 -3.197; H -0.621 2.490 -2.558; H 3.483 1.268 -1.925; H 2.846 2.712 -1.095; H 3.153 2.758 -2.857; C -3.894 -0.960 -0.693; C -2.894 0.094 -1.187; C -2.681 -0.032 -2.700; C -3.373 1.506 -0.820; N -1.638 -0.131 -0.504; H -3.531 -1.973 -0.923; H -4.028 -0.880 0.397; H -4.872 -0.820 -1.180; H -1.970 0.728 -3.054; H -2.278 -1.025 -2.951; H -3.633 0.105 -3.237; H -3.499 1.598 0.269; H -4.339 1.719 -1.305; H -2.641 2.259 -1.149; Br 0.529 0.232 2.384", "notes_on_the_results": {"doubts": ["In the reference determinant of B2GP-PLYP-D3(BJ), Mo(NtBu)2Br is a mixture of spins (⟨S²⟩ is 0.91, against 0.75 for a pure doublet), which makes B2GP-PLYP-D3(BJ) less sure."]}, "run_times": ["ωB97X-D3(BJ) relaxations of a neutral species, with its vibrations, and its single points in four functionals and with spin–orbit coupling, and its ions at that structure, its Hartree–Fock orbitals and its dipole in small fields, in PySCF (30 atoms): 4,548 s on 16 vCPUs (Intel Xeon).", "ωB97X-D3(BJ) single points of a neutral and its cation, with the neutral's Hartree–Fock orbitals and G0W0 levels, in PySCF (30 atoms): 1,115 s on 16 vCPUs (Intel Xeon)."]}